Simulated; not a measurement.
{"formula": "RbBa2CrCl8", "space_group": "P-1", "property": "band gap", "method": {"name": "HSE06, without phonons or spin–orbit coupling", "program": "dft", "known_error": "In our tests on 44 magnetic insulators of 3d metals, HSE06 missed the measured gap, mostly an edge of absorption, by 0.7 eV on average, and was usually too wide."}, "notes": ["Whether the gap is direct is judged in the zone of the magnetic cell, which is twice as large as the crystal's primitive cell and folds its bands.", "Excitations within a partly filled d shell can absorb light far below this gap.", "The remaining notes are on the crystal's structure and ground state.", "r²SCAN+U+rVV10 can choose the wrong magnetic order, or give one to a crystal that really has none."], "caution": "The crystal's structure or ground state is in some doubt; see the notes after the results.", "structure": {"cell": {"a": 6.63, "b": 6.118, "c": 9.073, "alpha": 66.85, "beta": 88.12, "gamma": 83.05}, "sites": [["Rb", "1a", 0, 0, 0], ["Ba", "2i", 0.4765, 0.6146, 0.7144], ["Cr", "1g", 0, 0.5, 0.5], ["Cl", "2i", 0.0133, 0.4071, 0.2708], ["Cl", "2i", 0.2379, 0.7693, 0.3811], ["Cl", "2i", 0.2673, 0.1884, 0.623], ["Cl", "2i", 0.6027, 0.7607, 0.9693]], "relaxed_in": "r²SCAN+U+rVV10 (U = 1 eV on Cr)", "starting_structure": "a calculated one from the Alexandria database"}, "values": {"band_gap_eV": 3.46, "gap_type": "direct", "least_direct_gap_eV": 3.46, "sizes_of_the_largest_moments_within_atomic_spheres_μB": {"Cr": 2.75}}, "ground_state": {"method": "r²SCAN+U+rVV10", "program": "dft", "energy_above_hull_meV_per_atom": 64, "band_gap_eV": 2.4, "magnetic_order": "antiferromagnetic"}, "notes_on_the_results": {"notes": ["The remaining notes are on the crystal's structure and ground state.", "The crystal's relaxation moved far from the starting structure."]}, "run_times": {"this_property": ["HSE06 single point with band energies (24 atoms, 18 k-points, bands at 7 k-points, spin-polarised): 1.7 min on 32 vCPUs (Intel Xeon)."]}}